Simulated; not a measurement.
{"formula": "HfCoZn", "space_group": "Cmcm", "property": "orbital make-up of the electronic states", "method": {"name": "r²SCAN, with Löwdin's projections of the states", "program": "our DFT code", "known_error": "In our tests on 61 crystals, our DFT code and VASP agreed within 0.05 eV on a centre and 1 point on a share nine times in ten, but another choice of orbitals often changes a share by 10 to 60% of itself, and typically moves a centre by 0.1 eV, or by 0.3 for an early metal's d and 0.7 for a metal's p."}, "notes": ["Our DFT code projects the states on free atoms' orbitals, made orthogonal by Löwdin's method, and our own script averages over energy, so counts and shares are approximate.", "A shell's centre is the mean energy of the middle 80% of its filled states, over all its element's atoms, and its marks are the means around their 10% and 90% points. Its count includes its share of the bonds, so a formally empty shell has one too.", "In our tests against measurement (in arXiv:1505.05245 and arXiv:2007.11150), r²SCAN put the d states of Zn and Cd 1.6 to 3.2 eV too high.", "Energies are from the Fermi level, and states are counted down to −12 eV, or −17 for Hf 5d and Zn 3d. A shell may have gaps between its marks, so its centre is a mean and needn't be a level. Weight in a distant band can pull a mark far out, and the centre too.", "Densities of states are of both spins, and are converged to about 5%, except beside narrow peaks and in dips. Those at the Fermi level are averaged over about 0.1 eV, so beside a steep edge they take in its tail.", "The rest of the states lies in shells that aren't named, such as most elements' outer s, or in no orbital, as between the atoms. Most metals' empty p shells aren't projected on, so their neighbours' counts and shares take in part of that weight.", "These states are calculated without spin–orbit coupling, which would split Hf 5d."], "values": {"filled_shells": {"Hf 5d": {"electrons_per_atom": 3.3, "centre_eV": -2.27, "lower_mark_eV": -5.5, "upper_mark_eV": -0.6}, "Co 3d": {"electrons_per_atom": 8.0, "centre_eV": -1.65, "lower_mark_eV": -2.9, "upper_mark_eV": -0.8}, "Zn 3d": {"electrons_per_atom": 9.9, "centre_eV": -7.5, "lower_mark_eV": -7.9, "upper_mark_eV": -7.1}}, "states_at_the_fermi_level_per_eV_per_atom": 0.46, "mean_states_per_eV_per_atom_in_ranges_from_the_fermi_level": {"−1.5 to 0 eV": 1.14, "−0.3 to 0 eV": 0.46, "0 to 0.3 eV": 0.5, "0 to 1.5 eV": 0.61}, "shares_at_the_fermi_level_percent": {"Co 3d": 37, "Hf 5d": 34, "Zn 3d": 1, "the rest": 28}, "states_at_the_fermi_level_per_eV_per_atom_of_its_element": {"Hf 5d": 0.47, "Co 3d": 0.5, "Zn 3d": 0.013}}, "structure": {"cell": {"a": 3.981, "b": 8.879, "c": 5.027}, "sites": [["Hf", "4c", 0, 0.2914, 0.25], ["Co", "4c", 0, 0.5965, 0.25], ["Zn", "4a", 0, 0, 0]], "relaxed_in": "r²SCAN", "starting_structure": "a calculated one from the Alexandria database"}, "ground_state": {"method": "r²SCAN", "program": "our DFT code", "energy_above_hull_meV_per_atom": 0, "magnetic_order": "none"}, "notes_on_the_results": {"notes": ["Within 1.5 eV of the Fermi level the density of states, per eV and atom and averaged over about 0.1 eV, is highest (2.28) at the lower end of that range. Within 1.5 eV of the Fermi level it is lowest (0.46) at the Fermi level."]}, "run_times": {"this_property": ["Our DFT code, r²SCAN single point with density of states (6 atoms, 700 k-points, 4,212-point k-mesh for the density of states): 20 s on 16 vCPUs (AMD EPYC)."]}}